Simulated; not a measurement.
{"formula": "CuTe2", "space_group": "Pa-3", "property": "surface energy and work function", "of": {"face": "(2 1 0)", "terminations": ["2 Te, with Cu at 0.38 Å beneath it as cut", "Cu, with 2 Te at 1.10 Å beneath it as cut"]}, "method": {"name": "r²SCAN on a slab", "program": "dft", "known_error": "In our r²SCAN tests, work functions were 0.2 eV too low on average and up to 0.7 (37 faces of 16 crystals), and five elements' mean surface energies within 21% of measurement; compounds' are untested."}, "notes": ["The surface stress is rough: in our test on one face of a metal, it went from 0.8 to 1.9 N/m with the mesh and the thickness.", "The cut breaks 10.1 Cu–Te (2.76 Å) and 2.0 Te–Te (2.78 Å) bonds per nm², for the two new faces together.", "The slab's two sides differ, so its energy and stress are their means, and any pair of numbers is in the order of the terminations.", "The slab is bare and stoichiometric. A learned potential (PET-OMat) chose its cut and starting positions, from which r²SCAN relaxed it, with its middle held. A reconstruction may have been missed, and no other thickness was tried.", "The values leave out spin–orbit coupling.", "The remaining notes are on the crystal's structure and ground state.", "A real form can lie above another if it is made at high pressure or temperature. DFT can also misrank two forms, as r²SCAN puts rutile above anatase, and hcp Co above bcc."], "caution": "Some of these results are doubtful; see the notes after them.", "structure": {"cell": {"a": 6.638}, "sites": [["Cu", "4a", 0, 0, 0], ["Te", "8c", 0.3792, 0.3792, 0.3792]], "relaxed_in": "r²SCAN", "starting_structure": "a calculated one from the Materials Project", "slab": {"atoms": 48, "thickness_A": 11.9, "surface_cell": {"a": 6.64, "b": 14.84, "gamma": 90.0}}}, "values": {"mean_surface_energy_J_per_m2": 0.35, "work_function_eV": [5.06, 5.12], "mean_tensile_surface_stress_averaged_over_directions_N_per_m": 0.7, "outer_atoms_move_out_from_slab_middle_A": [{"Te": {"least": -0.21, "greatest": -0.01}}, {"Cu": -1.59}]}, "ground_state": {"method": "r²SCAN", "program": "dft", "energy_above_hull_meV_per_atom": 56, "magnetic_order": "none"}, "notes_on_the_results": {"notes": ["Relaxing forms new Cu–Te bonds of 2.73 Å in place of severed ones.", "It moves Cu atoms by up to 1.7 Å, so the values are of a face that has rearranged, and may no longer end as it was cut.", "The atoms of so soft a crystal can stay where the learned potential left them, with forces under the limit, so the outer atoms' moves are unsure.", "Another cut of this face gives 0.26 J/m², as the mean of its two sides.", "Another cut of this face gives 0.28 J/m², as the mean of its two sides.", "Another cut of this face gives 0.33 J/m².", "The remaining notes are on the crystal's structure and ground state.", "Another structure of this formula, one built by analogy with a form of AuTe₂, in space group P2/c, lies 20 meV per atom below the crystal."]}, "run_times": {"this_property": ["The learned potential PET-OMat, first guess at the structure, which DFT may not use (12 atoms): 9 s on 4 vCPUs (AMD EPYC).", "The learned potential PET-OMat, screening and relaxations of candidate slabs, 3 runs (at most 112 atoms): from 57 s (1 face) to 4.5 min (8 faces) on 16 vCPUs, summing to 7.5 min.", "r²SCAN relaxation in a fixed cell, 8 runs (cell with vacuum): from 65 s (24 atoms, 36 k-points, 5 steps) to 8.4 min (72 atoms, 12 k-points, 15 steps) on 16 vCPUs (AMD EPYC), summing to 26 min.", "r²SCAN single point, 12 runs: from 21 s (12 atoms, 810 k-points) to 3.1 min (72 atoms, 27 k-points, cell with vacuum) on 16 vCPUs (AMD EPYC), summing to 19 min.", "Together these used 14 vCPU-hours.", "These runs were for 8 cuts of its faces together."]}}